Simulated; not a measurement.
{"formula": "Ru2IrGa4", "space_group": "I4/mmm", "property": "Mössbauer parameters", "of": {"nucleus": "99Ru"}, "method": {"name": "r²SCAN", "program": "dft", "known_error": "In our tests its isomer shifts missed 11 measured ones by 0.06 mm/s on average, of a range of 1.9."}, "notes": ["The parameters are for atoms at rest. Velocities are for the γ ray of 89.4 keV. The coupling is eQVzz, for the excited level's tabulated quadrupole moment Q of +231 mb (Stone, IAEA, INDC(NDS)-0833, 2021).", "The isomer shift is against Ru metal, from the density at the nucleus by a straight line that is fitted to the measured shifts of 11 sites. Four of those are complex ions, which we calculated in salts of our own choice. We haven't compared this nucleus's calculated couplings with measured ones.", "Spin–orbit coupling is left out, which can move the gradients at and beside Ir. In our tests it moved some heavy elements' by next to nothing, and Bi's in Bi₂Se₃ by over half.", "Where the asymmetry is near 1, the signs and Vzz's axis say little."], "structure": {"cell": {"a": 5.906, "c": 6.006}, "sites": [["Ru", "4c", 0, 0.5, 0], ["Ir", "2a", 0, 0, 0], ["Ga", "8f", 0.25, 0.25, 0.25]], "relaxed_in": "r²SCAN", "starting_structure": "a calculated one from the Alexandria database"}, "values": {"sites": {"Ru": {"isomer_shift_mm_per_s": -0.6, "quadrupole_coupling_mm_per_s": 0.17, "Vzz_1e21_V_per_m2": 2.16, "asymmetry": 0.99}}}, "ground_state": {"method": "r²SCAN", "program": "dft", "energy_above_hull_meV_per_atom": 54, "magnetic_order": "none"}, "notes_on_the_results": {"notes": ["At Ru the asymmetry is so near 1 that the quadrupole coupling and Vzz have no sign.", "By Löwdin's projections, Ru's d orbitals hold 7.62 electrons, and dxy + dx²−y² − (dxz + dyz)/2 − dz² is +0.13, with z along the axis of Vzz. These counts move charge from anions to cations, so they compare only between sites with like neighbours, and to about 0.03 electron. A positive imbalance makes Vzz more positive, but uneven p orbitals, which aren't counted, often outweigh it."]}, "run_times": {"this_property": ["r²SCAN single point with electric field gradients (7 atoms, 16×16×16 k-mesh): 15 s on 16 vCPUs (AMD EPYC).", "r²SCAN single point with electric field gradients (7 atoms, 1,944 k-points): 20 s on 4 vCPUs (AMD EPYC).", "r²SCAN single point (7 atoms, 864 k-points): 17 s on 4 vCPUs (AMD EPYC).", "Together these used 6.5 vCPU-minutes."]}}